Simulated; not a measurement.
{"formula": "Ba2Pt6BP", "space_group": "R-3m", "property": "optical response and colour of a metal", "method": {"name": "r²SCAN", "program": "dft", "known_error": "In our tests on 21 metals, its reflectance near 633 nm missed the measured one by 4 percentage points in the median, but by 19 to 28 in copper, TiN and AuAl₂, and in an earlier test by 38 in VN."}, "notes": ["The spectrum is that of independent particles, without local fields or spin–orbit coupling. The free electrons' damping isn't calculated, but taken as 0.1 eV. The transitions between bands are smeared by 0.1 eV, and their lifetimes, which would smooth peaks and dips, are left out.", "A reflectance is a flat surface's at normal incidence, and the colour is that of its mirror reflection in daylight. They and ε are means over polarisations. The film is free-standing and has that mean ε, and the sunlight is AM1.5G. The sphere is far smaller than the wavelength, and a value for a range is a mean over photon energy.", "The lowest plasmon is taken as the first energy at which ε₁ rises through zero with an ε₂ under 2, or under 5 if that zero is sharp. The strongest peak of energy loss can lie far higher. Over 8 eV ε₁ often grazes zero, so the plasmon can be many eV wide, and another zero could have counted. Its energy hasn't been tested against measurement."], "values": {"unscreened_plasma_energy_of_free_electrons_eV": 2.25, "least_unscreened_plasma_energy_over_polarisations_eV": 1.53, "polarisation_of_plasmon_and_onset": "across c", "lowest_plasmon_eV": 11.98, "interband_onset_eV": null, "reflectance_percent": {"450 nm": 47, "550 nm": 52, "633 nm": 54, "650 nm": 54}, "permittivity_at_633_nm": {"ε1": 3.3, "ε2": 22}, "interband_ε2": {"0.5 eV": 88, "0.75 eV": 44, "1 eV": 19, "1.25 eV": 17, "1.5 eV": 18, "2 eV": 21, "3 eV": 13, "5 eV": 6.0}, "colour_CIELAB": {"L*": 77, "a*": 1, "b*": 5, "C*": 5}, "sunlight_absorbed_by_an_opaque_piece_percent": 46, "daylight_through_a_10_nm_film_percent": 25, "width_of_hyperbolic_range_eV": 0.0, "absorption_of_a_small_sphere_in_water_um2_per_um3": {"400 to 700 nm": 16, "700 to 1350 nm": 5.8}, "mean_interband_ε2_from_800_to_2500_nm": 33}, "structure": {"cell": {"a": 6.329, "c": 16.456}, "sites": [["Ba", "6c", 0, 0, 0.2108], ["Pt", "18h", 0.1454, 0.8546, 0.6126], ["B", "3a", 0, 0, 0], ["P", "3b", 0, 0, 0.5]], "relaxed_in": "r²SCAN", "starting_structure": "a calculated one from the Alexandria database"}, "ground_state": {"method": "r²SCAN", "program": "dft", "energy_above_hull_meV_per_atom": 77, "magnetic_order": "none"}, "notes_on_the_results": {"notes": ["The free electrons' plasma energy is 2.25 eV (2.5 across c and 1.5 along c). The plasmon is given for light polarised across c, where the crystal conducts best. That polarisation's ε₁ first rises through zero at 1.53 eV, but with an ε₂ of 20 that is too damped to count as a plasmon. The lowest zero that is sharp, or has little loss, is the plasmon at 11.98 eV.", "Up to 8 eV, the mean ε₂ of the transitions between bands has a local peak of 22 at 1.9 eV. For light polarised across c, the ε₂ of the transitions between bands is already over 1 at 0.3 eV, the lowest energy that is looked at, so no onset is given. A clear window, in which it stays under 1 just above the plasmon, is looked for only where the plasmon lies under 5 eV.", "At 633 nm, by axis, ε is −1.4 + 19i across c and 13 + 27i along c.", "The absorption of a small sphere of it in water has no strong, clear peak between 0.5 and 5 eV, but rises to 58 μm² per μm³ by 5 eV. The sphere's plasmon needs ε₁ near −3.5 and a small ε₂.", "From 1.85 eV to 3.85 eV, ε₁ is negative for one polarisation and positive for another, and that is the widest of several such stretches. But to count as hyperbolic it has to be larger in size than ε₂ in both, and no such range is 0.05 eV wide. Within that stretch it comes nearest at 2.16 eV, where ε is −2.0 + 16i across c and 3.7 + 24i along c."]}, "run_times": {"this_property": ["r²SCAN single point with independent-particle optics (10 atoms, 7×7×7 k-mesh, 166 bands, k·p interpolation between the k-points): 1.9 min on 4 vCPUs (Intel Xeon)."]}}